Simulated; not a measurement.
{"formula": "CuBS2", "space_group": "I-42d", "property": "point defect", "of": {"defect": "P on S's site"}, "method": {"name": "r²SCAN supercell at one k-point, searched from several starting structures in PBEsol, corrected for its size, and set against HSE06's band edges", "program": "VASP 6.6.1, with our DFT code for the band edges and the permittivity, and pydefect 0.10.1 for the correction", "known_error": "Twenty-four acceptors' levels were 0.26 eV from measured ones on average, and mostly too deep; formation energies were 0.5 eV off for Schottky and Frenkel pairs, nearly all in halides, and a like calculation of neutral oxygen vacancies was 0.8 eV off."}, "notes": ["Charges from +1 to −1 were calculated, in a supercell of 64 atoms whose images lie 10.0 Å apart. There, at one mean-value k-point, away from Γ, VASP relaxed six defect structures with PBEsol, and then, with r²SCAN, the best at each charge that the defect held. A relaxation stops, often at its first step in the second functional, once it is predicted to gain under 4 meV more in the first or 8 meV in the second, and that gain is counted. One that runs out of steps may have up to 50 meV left. The size correction (after Kumagai and Oba) uses a static permittivity of 9.0 to 9.2 by axis.", "The remaining notes are on the crystal's structure and ground state.", "r²SCAN puts Cu's and Ag's filled d levels too high, so such a compound's gap is typically 0.6 to 1.1 eV too narrow, and can close."], "caution": "Some of these results are doubtful; see the notes after them.", "structure": {"cell": {"a": 4.988, "c": 9.042}, "sites": [["Cu", "4a", 0, 0, 0], ["B", "4b", 0, 0, 0.5], ["S", "8d", 0.303, 0.25, 0.125]], "relaxed_in": "r²SCAN", "starting_structure": "a calculated one from the Materials Project"}, "values": {"host_band_gap_eV": 2.77, "stable_charges": [0, -1], "transition_levels": [{"charges": "0/-1", "above_valence_band_eV": 1.16, "below_conduction_band_eV": 1.61}], "formation_energy_with_fermi_level_at_valence_band_top_eV": {"+1": 2.01, "0": 1.03, "-1": 2.18}, "formation_energy_with_fermi_level_in_mid_gap_eV": 0.8, "growth_for_these_energies": {"favours_the_defect": "most", "chemical_potentials_from_elements_at_0_K_eV": {"P": -0.36, "S": -0.47}, "in_equilibrium_with": ["solid BP from the Materials Project", "solid Cu₃BS₄ from Alexandria"]}, "unpaired_electrons": {"0": 1, "-1": 0}, "capture_of_a_carrier": {"charge_before": 0, "captures": "electron", "zero_phonon_line_eV": 1.61, "relaxation_energy_eV": 0.09, "mean_phonon_energy_meV": null, "huang_rhys_factor": null, "classical_barrier_to_nonradiative_capture_eV": null, "emission_peak_if_radiative_eV": 1.52, "emission_width_at_300_K_eV": 0.16}}, "ground_state": {"method": "r²SCAN", "program": "our DFT code", "energy_above_hull_meV_per_atom": 0, "magnetic_order": "none"}, "notes_on_the_results": {"notes": ["Aligned by the mean electrostatic potential, HSE06's valence-band top lies 0.72 eV below r²SCAN's, and its conduction-band bottom 0.08 eV above r²SCAN's, whose gap is 1.97 eV with the supercell's settings. Unless it is said below, a deep level stays put while those edges move, so its depth changes by that edge's shift.", "At a charge of −1, it has 2 B at 1.93 Å and 2 Cu at 2.22 Å, where S had 2 B at 1.95 Å and 2 Cu at 2.26 Å. At a charge of 0, with one unpaired electron and 59% of the atoms' spin on one P and two Cu, it has 2 B at 1.95 Å and 2 Cu at 2.22 Å, where S had 2 B at 1.95 Å and 2 Cu at 2.26 Å.", "At a charge of 0 the defect can capture an electron from the conduction-band bottom, which frees 1.61 eV. The atoms then move, by 0.9 amu^½ Å in mass-weighted distance, and give 0.09 eV to phonons, so the emission peaks at 1.52 eV. Of that relaxation, 0.03 eV is the correction for the cell's size, mostly for the ions' polarisation beyond it. The motion and its forces are only those within the cell. They relax too little within the cell for the phonons' energy to be told from noise, but by a classical estimate the band is 0.16 eV wide at half its height at 300 K. As it came, that energy is 60 meV, for a Huang–Rhys factor of 1.5, which is only for information. The two states' parabolas cross 6.3 eV up, which is the classical barrier to capture without light. Any error in HSE06's gap passes into these energies. With so little relaxation the barrier can't be told from noise either. In our tests in GaN, this method's emission peaks were 0.15 to 0.9 eV too low.", "With the Fermi level less than 0.58 eV below the conduction-band bottom its energy is below zero, so it would form until it had pushed the Fermi level back.", "At a charge of +1, where it isn't stable, the last carriers may be the band's own, which only so small a cell holds near the defect. Only the nearest neighbours are listed, so longer bonds may be left out. HSE06 often makes so wide a gap too narrow, by a few tenths of an eV or, in the widest, by over 2 eV, so levels may lie further from one edge or both than is given, and one just inside the true gap may be missed. The edges' error also passes into the formation energies of charged states, and of those with a shallow or localised carrier."]}, "run_times": {"this_property": ["Our DFT code, r²SCAN single point (8 atoms, 75 k-points): 4 s on 4 vCPUs (AMD EPYC).", "Our DFT code, HSE06 single point with band energies (8 atoms, 75 k-points, bands at 2 k-points): 20 s on 16 vCPUs (AMD EPYC).", "Our DFT code, r²SCAN single point with band energies (8 atoms, 6×6×6 k-mesh, bands at 4 k-points): 6 s on 4 vCPUs (AMD EPYC).", "Our DFT code, r²SCAN DFPT Γ-point phonons, permittivity and Born charges with their ground state (8 atoms, 128 k-points, 128-point k-mesh for the density and further k-points of its own for the field's response): 12 s on 16 vCPUs (AMD EPYC).", "pydefect, finite-size charge corrections, 13 runs: 2 to 3 s each on 4 vCPUs (AMD EPYC), summing to 35 s.", "Its runs, timed or not, include those on the perfect crystal, and any on an element, but not those behind its hull of competing phases."]}}